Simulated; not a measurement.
{"formula": "CsRb2RuF6", "space_group": "Pmmn", "property": "magnetic ground state among collinear orders", "method": {"name": "r²SCAN", "program": "dft", "known_error": "On insulators without a U in our tests, it told rightly whether a magnet has a net moment or is an antiferromagnet in 124 of 135, missed measured ordered moments by 0.4 μB on average, and gave an order to 9 of 22 that really have none. Its competing phases and elements may have used any of our builds. Put on one zero, their energies agreed within 0.13 meV per atom in nine of ten, but about one magnetic run in fifty ended in another state."}, "notes": ["The moments are spins alone, and a site's is that within a sphere whose radius is about 0.4 of its atom's shortest bond. That holds only a third to three quarters of a 4d or 5d ion's spin.", "This is the lowest state found from seven collinear starts."], "caution": "Some of these results are doubtful; see the notes after them.", "values": {"magnetic_order": "ferromagnetic", "kind_of_order_is_decided_in_this_method": false, "net_moment_μB_per_formula_unit": 1.0, "magnetisation_T": 0.054, "site_moments_μB": {"Ru": 0.65}}, "structure": {"origin_choice": 2, "cell": {"a": 6.061, "b": 9.223, "c": 7.724}, "sites": [["Cs", "2a", 0.25, 0.25, 0.1683], ["Rb", "4e", 0.25, 0.042, 0.6674], ["Ru", "2b", 0.25, 0.75, 0.3227], ["F", "4e", 0.25, 0.5343, 0.3222], ["F", "4f", 0.5119, 0.25, 0.8584], ["F", "4f", 0.5195, 0.25, 0.4879]], "relaxed_in": "r²SCAN", "starting_structure": "a calculated one from the Alexandria database"}, "ground_state": {"method": "r²SCAN", "program": "dft", "energy_above_hull_meV_per_atom": 35}, "notes_on_the_results": {"notes": ["The lowest orders that were compared lie within 1 meV per magnetic atom of each other, so in this method the crystal would order only below about 10 K, if at all, unless other pairs of spins couple more strongly.", "The magnetic order is undecided, since the lowest states are too close to rank with confidence. One of them has opposed spins and no net moment, and the values are for another.", "Without a U, the gap in r²SCAN of a compound with moments on an open d shell can be several times too narrow.", "The ground state leaves out spin–orbit coupling, which is strong on Ru, and can change or remove the moments, and with them the order and any gap."]}}